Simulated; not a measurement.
{"formula": "MoSe2", "space_group": "P6_3/mmc", "property": "a dopant's or impurity's charge states, levels and formation energy", "of": {"defect": "In on Mo's site"}, "series": ["Guests on Mo's site in MoSe2 (P6_3/mmc)", "In on Mo's site in different crystals"], "results": {"r²SCAN+rVV10": {"method": {"name": "r²SCAN+rVV10 supercell at one k-point, searched from several starting structures in PBEsol, corrected for its size, and set against HSE06's band edges, with the energies of the states that are stable or nearly so from a larger supercell of 114 atoms at four k-points", "program": "VASP 6.6.1 for the supercells and the alignment of the band edges, and our DFT code for the host's permittivities, gap in HSE06 and competing phases, with our own scripts for the search, the relaxations and the size correction", "known_error": "As it's run here, 23 levels of single acceptors were 0.20 eV from measured ones on average, or 48% of their mean depth, and mostly too deep. It gave no value for 1 more, which may be the harder ones. The tests of the method as it's run here weren't blind: the calculation, and our rules for which values count, were refined after results on those cases had been seen, though nothing was fitted to them. With earlier builds and no larger supercell, a blind test missed our pass mark on 15 acceptors, whose depths were 0.20 eV from measured ones on average (75% of the mean depth), and mostly too large. Formation energies were checked only for 8 interstitial 3d metals in Si, and were 0.43 eV (16%) from measured ones on average, and mostly too low.", "formation_energies": "They are VASP's, all lowered by 0.03 eV, which is our DFT code's difference from it on single points at a charge of −1, each with its own elements. That is because VASP's PAW files here are lighter."}, "values": {"host_band_gap_in_HSE06_eV": 1.39, "stable_charges": [0, -1, -2, -3], "further_charges_may_be_stable": true, "transition_levels": [{"charges": "0/-1", "above_valence_band_eV": 0.57, "below_conduction_band_eV": 0.83}, {"charges": "-1/-2", "above_valence_band_eV": 0.93, "below_conduction_band_eV": 0.46}, {"charges": "-2/-3", "above_valence_band_eV": 1.24, "below_conduction_band_eV": 0.16}], "formation_energy_with_fermi_level_at_valence_band_top_eV": {"0": 3.48, "-1": 4.04, "-2": 4.97, "-3": 6.21}, "formation_energy_with_fermi_level_in_mid_gap_eV": 3.34, "growth_for_these_energies": {"favours_the_defect": "most", "chemical_potentials_from_elements_at_0_K_eV": {"In": -1.68, "Mo": -2.27}, "in_equilibrium_with": ["elemental Se", "solid In₂Se₃ from the Materials Project"]}, "unpaired_electrons": {"0": null, "-1": null, "-2": 1, "-3": 0}, "capture_of_a_carrier": {"check_of_the_relaxation_energy": {"method": "r²SCAN+rVV10 in VASP, on its own structures, corrected for each cell's size", "in_the_first_supercell_at_one_k_point_eV": 0.06, "in_114_atoms_with_four_k_points_eV": 0.03}, "charge_before": 0, "captures": "electron", "zero_phonon_line_eV": 0.83, "relaxation_energy_eV": 0.06, "mean_phonon_energy_meV": null, "huang_rhys_factor": null, "classical_barrier_to_nonradiative_capture_eV": null, "emission_peak_if_radiative_eV": 0.77, "emission_width_at_300_K_eV": 0.13}}, "bader_charges": {"method": "Bader's partition of r²SCAN+rVV10's density in our DFT code, on VASP's structures and spins, in units of e. They are usually much smaller than formal charges.", "by_the_cell's_charge": {"+1": {"guest": 1.14, "atom_that_it_replaces": 1.07, "nearest_neighbours": [{"element": "Se", "count": 6, "mean_charge": -0.55, "in_the_perfect_crystal": -0.53}]}, "0": {"guest": 1.17, "atom_that_it_replaces": 1.07, "nearest_neighbours": [{"element": "Se", "count": 6, "mean_charge": -0.59, "in_the_perfect_crystal": -0.53}]}, "−1": {"guest": 1.18, "atom_that_it_replaces": 1.07, "nearest_neighbours": [{"element": "Se", "count": 6, "mean_charge": -0.63, "in_the_perfect_crystal": -0.53}]}, "−2": {"guest": 1.19, "atom_that_it_replaces": 1.07, "nearest_neighbours": [{"element": "Se", "count": 6, "mean_charge": -0.66, "in_the_perfect_crystal": -0.53}]}, "−3": {"guest": 1.2, "atom_that_it_replaces": 1.07, "nearest_neighbours": [{"element": "Se", "count": 6, "mean_charge": -0.69, "in_the_perfect_crystal": -0.53}]}}}, "second_code": {"method": "Our DFT code repeated the stable states in r²SCAN+rVV10 as single points on VASP's structures and spins, with its own PAW files and its own energies of the elements. It then searched each for a lower electronic state, with the spin free and the atoms held. The structures, the band edges, any change in a larger supercell and any hydrogen-like estimate are taken from the first calculation, so those aren't checked.", "levels_above_valence_band": {"(0/−1)": {"VASP_eV": 0.57, "dft_eV": 0.59, "difference_as_percent_of_the_gap": 1.7}, "(−1/−2)": {"VASP_eV": 0.93, "dft_eV": 0.94, "difference_as_percent_of_the_gap": 0.3}, "(−2/−3)": {"VASP_eV": 1.24, "dft_eV": 1.24, "difference_as_percent_of_the_gap": 0.2}}, "formation_energy_from_the_elements_in_mid_gap": {"VASP_eV": 3.97, "dft_eV": 3.94, "difference_as_percent": -0.8}, "search_by_charge": {"+1": "It found no state more than 0.05 eV lower.", "0": "It found no state more than 0.05 eV lower.", "−1": "It found no state more than 0.05 eV lower.", "−2": "It found no state more than 0.05 eV lower.", "−3": "It found no state more than 0.05 eV lower."}}, "g0w0": {"method": "Our DFT code ran G₀W₀ from r²SCAN, without spin–orbit coupling, on the host's own cell, with a k-mesh of 5×5×2, and on the defect's closed shells, with the supercell's 54 sites and one k-point. A closed shell's quasiparticle gives the level with the atoms held, and our own code corrects that for the cell's size, taking its charge as a point. It also adds the change that treating the layers as dielectric slabs makes to r²SCAN+rVV10's level in that cell. VASP's energy of the relaxation that follows is added where an electron leaves, and subtracted where one arrives. A level that takes several electrons at once is the mean of its steps. These levels weren't converged in the cell's size or checked against measurements, and a d or f level can depend strongly on the functional from which G₀W₀ starts.", "host's_gap_eV": 1.3, "levels": {"(−2/−3)": {"r²SCAN+rVV10's_level_as_percent_of_HSE06's_gap": 89, "doubt": "Our DFT code warned of this quasiparticle, or it mixes several of r²SCAN's orbitals.", "G₀W₀'s_level_above_its_valence_band_eV": 1.34, "as_percent_of_its_gap": 103, "steps": [{"from_charge": -3, "to_charge": -2, "G₀W₀'s_level_with_the_atoms_held_eV": 1.45, "r²SCAN+rVV10's_relaxation_energy_eV": 0.04, "change_in_a_larger_supercell_eV": -0.15}]}}}}, "HSE06": {"method": {"name": "HSE06 supercell at one k-point, with the atoms relaxed from where r²SCAN+rVV10 left them after a search in PBEsol, and corrected for its size, with r²SCAN+rVV10's changes of energy in a larger supercell of 114 atoms at four k-points", "program": "Our DFT code, after the semilocal runs in VASP 6.6.1, with our own scripts for the search, the relaxations and the size correction", "known_error": "As it's run here, 22 levels of single acceptors were 0.12 eV from measured ones on average, or 29% of their mean depth. It gave no value for 2 more, which may be the harder ones. The tests of the method as it's run here weren't blind: the calculation, and our rules for which values count, were refined after results on those cases had been seen, though nothing was fitted to them."}, "values": {"host_band_gap_eV": 1.41, "stable_charges": null, "transition_levels": [{"charges": "+1/0", "above_valence_band_eV": null, "below_conduction_band_eV": null}, {"charges": "0/-1", "above_valence_band_eV": 0.53, "below_conduction_band_eV": 0.88}, {"charges": "-1/-2", "above_valence_band_eV": 0.84, "below_conduction_band_eV": 0.57}, {"charges": "-2/-3", "above_valence_band_eV": 1.23, "below_conduction_band_eV": 0.19}], "capture_of_a_carrier": {"check_of_the_relaxation_energy": {"method": "r²SCAN+rVV10 in VASP, on its own structures, corrected for each cell's size", "in_the_first_supercell_at_one_k_point_eV": 0.06, "in_114_atoms_with_four_k_points_eV": 0.03}, "charge_before": 0, "captures": "electron", "zero_phonon_line_eV": 0.88, "relaxation_energy_eV": 0.04, "mean_phonon_energy_meV": null, "huang_rhys_factor": null, "classical_barrier_to_nonradiative_capture_eV": null, "emission_peak_if_radiative_eV": 0.85, "emission_width_at_300_K_eV": 0.1}}}, "DD-RSH-CAM": {"method": {"name": "DD-RSH-CAM supercell at one k-point, with the atoms relaxed from where r²SCAN+rVV10 left them after a search in PBEsol, and corrected for its size, with r²SCAN+rVV10's changes of energy in a larger supercell of 114 atoms at four k-points", "program": "Our DFT code, after the semilocal runs in VASP 6.6.1, with our own scripts for the search, the relaxations and the size correction", "known_error": "As it's run here, 20 levels of single acceptors were 0.53 eV from measured ones on average, or 122% of their mean depth, and mostly too deep. We count that as a miss. It gave no value for 4 more, which may be the harder ones. The tests of the method as it's run here weren't blind: the calculation, and our rules for which values count, were refined after results on those cases had been seen, though nothing was fitted to them."}, "values": {"host_band_gap_eV": 1.38, "stable_charges": null, "transition_levels": [{"charges": "+1/0", "above_valence_band_eV": null, "below_conduction_band_eV": null}, {"charges": "0/-1", "above_valence_band_eV": 0.53, "below_conduction_band_eV": 0.85}, {"charges": "-1/-2", "above_valence_band_eV": 0.83, "below_conduction_band_eV": 0.55}, {"charges": "-2/-3", "above_valence_band_eV": 1.25, "below_conduction_band_eV": 0.13}], "capture_of_a_carrier": {"check_of_the_relaxation_energy": {"method": "r²SCAN+rVV10 in VASP, on its own structures, corrected for each cell's size", "in_the_first_supercell_at_one_k_point_eV": 0.06, "in_114_atoms_with_four_k_points_eV": 0.03}, "charge_before": 0, "captures": "electron", "zero_phonon_line_eV": 0.85, "relaxation_energy_eV": 0.04, "mean_phonon_energy_meV": null, "huang_rhys_factor": null, "classical_barrier_to_nonradiative_capture_eV": null, "emission_peak_if_radiative_eV": 0.82, "emission_width_at_300_K_eV": 0.1}}}}, "agreement": "This defect has no settled list of stable charges in HSE06 or DD-RSH-CAM, so the functionals aren't compared on those, or on whether it has donor or acceptor levels. Of the levels that can be compared, (−1/−2) differs most: r²SCAN+rVV10, HSE06 and DD-RSH-CAM put it 67%, 60% and 60% of the way up their gaps, and differ by 7% of the gap. Levels that aren't settled in HSE06 and DD-RSH-CAM are left out of this comparison, and may differ more. These results aren't independent: the hybrids start from r²SCAN+rVV10's structures and spins, or from each other's, and try no other charge, and r²SCAN+rVV10 takes HSE06's band edges.", "formation_energy_from_the_elements_in_mid_gap": {"about": "The guest comes from its element at 0 K, and any atom that it replaces returns to its own, so no compound limits their chemical potentials. The Fermi level is in the middle of HSE06's gap, and each method has its own lowest charge there. The elements have r²SCAN's structures and magnetic orders in each method, but for weak moments and moves worth under 0.05 eV, and any change that r²SCAN found in a larger supercell is added in each. Unless it's noted otherwise, the r²SCAN and rev-vdW-DF2 values are VASP's, shifted by our DFT code's difference from it on single points in r²SCAN. The HSE06 value comes from the same code and supercells as its levels, with no dispersion forces. The rev-vdW-DF2 value comes from single points in VASP on r²SCAN's structures and spins, at each charge within 0.5 eV of the lowest in r²SCAN. HSE06's and rev-vdW-DF2's formation energies haven't been checked against measurements.", "r²SCAN+rVV10": {"program": "VASP, shifted towards our DFT code", "charge": -1, "energy_eV": 3.94}, "HSE06": {"no_value": "It isn't settled in this method."}, "rev-vdW-DF2": {"program": "VASP, shifted towards our DFT code", "charge": -1, "energy_eV": 4.08}, "agreement": {"on_the_sign": "they agree", "spread_eV": 0.14, "spread_as_percent_of_the_mean_size": 3}}, "explaining_quantities": {"about": "These are for the first supercell, and the charges that came out stable, except those whose energy is only an estimate. Each functional relaxes from the last one's structure, and stops once it's predicted to gain under 8 meV more (16 in r²SCAN, after its first step), so distances may be a few hundredths of an Å off its own minimum, or still the last one's. One k-point can split bonds that should be equal, by as much as 6% for a soft centre in a narrow gap, and so a splitting of that size doesn't show a real distortion. A guest's move off its site may be false too. Orbitals are Kohn–Sham ones at the supercell's one k-point, which misses the band edges, and count from that functional's own valence-band top with no correction for the cell's charge, so they aren't transition levels. The nearest atoms needn't all be bonded.", "host_band_edges_on_r²SCAN+rVV10's_structure_with_the_mean_potentials_aligned": {"r²SCAN+rVV10": {"valence_band_top_eV": 0.0, "conduction_band_bottom_eV": 0.98}, "HSE06": {"valence_band_top_eV": -0.24, "conduction_band_bottom_eV": 1.15}}, "host_static_permittivity_in_r²SCAN_principal_values": [6.8, 16.4, 16.4], "r²SCAN+rVV10": {"moments_and_shares": "within VASP's atomic spheres", "nearest_atoms_of_the_replaced_atom_Å": {"Se": [2.52, 2.52, 2.53, 2.53, 2.53, 2.53]}, "by_charge": {"+1": {"is_settled": false, "nearest_atoms_Å": {"Se": [2.68, 2.68, 2.68, 2.68, 2.69, 2.69], "Mo": [3.3, 3.3]}, "guest_off_its_site_Å": 0.12, "largest_move_of_a_host_atom_Å": 0.22, "the_cell's_moment_μB": 0, "highest_filled_orbital": {"eV": -0.28, "percent_on_the_guest": 0}, "lowest_empty_orbital": {"eV": -0.14, "percent_on_the_guest": 1}}, "0": {"is_settled": false, "nearest_atoms_Å": {"Se": [2.66, 2.66, 2.67, 2.67, 2.69, 2.7]}, "guest_off_its_site_Å": 0.08, "largest_move_of_a_host_atom_Å": 0.19, "the_cell's_moment_μB": 1, "moment_on_the_guest_μB": 0.0, "highest_filled_orbital": {"eV": -0.11, "percent_on_the_guest": 1}, "lowest_empty_orbital": {"eV": 0.19, "percent_on_the_guest": 1}}, "-1": {"is_settled": false, "nearest_atoms_Å": {"Se": [2.66, 2.66, 2.66, 2.66, 2.68, 2.68]}, "guest_off_its_site_Å": 0.07, "largest_move_of_a_host_atom_Å": 0.17, "the_cell's_moment_μB": 2, "moment_on_the_guest_μB": 0.0, "highest_filled_orbital": {"eV": 0.25, "percent_on_the_guest": 1}, "lowest_empty_orbital": {"eV": 0.66, "percent_on_the_guest": 1}}, "-2": {"nearest_atoms_Å": {"Se": [2.64, 2.64, 2.66, 2.66, 2.69, 2.69]}, "guest_off_its_site_Å": 0.08, "largest_move_of_a_host_atom_Å": 0.17, "the_cell's_moment_μB": 1, "moment_on_the_guest_μB": 0.0, "highest_filled_orbital": {"eV": 0.68, "percent_on_the_guest": 1}, "lowest_empty_orbital": {"eV": 0.96, "percent_on_the_guest": 1}}, "-3": {"nearest_atoms_Å": {"Se": [2.65, 2.65, 2.66, 2.66, 2.67, 2.67]}, "guest_off_its_site_Å": 0.05, "largest_move_of_a_host_atom_Å": 0.16, "the_cell's_moment_μB": 0, "highest_filled_orbital": {"eV": 0.88, "percent_on_the_guest": 1}, "lowest_empty_orbital": {"eV": 1.21, "percent_on_the_guest": 0}}}}, "HSE06": {"moments_and_shares": "Hirshfeld's and Voronoi's, in our DFT code", "nearest_atoms_of_the_replaced_atom_Å": {"Se": [2.51, 2.51, 2.51, 2.51, 2.52, 2.52]}, "by_charge": {"+1": {"is_settled": false, "nearest_atoms_Å": {"Se": [2.68, 2.68, 2.68, 2.68, 2.69, 2.69], "Mo": [3.33, 3.33]}, "guest_off_its_site_Å": 0.11, "largest_move_of_a_host_atom_Å": 0.24, "the_cell's_moment_μB": 0, "highest_filled_orbital": {"eV": -0.29, "percent_on_the_guest": 0}, "lowest_empty_orbital": {"eV": 0.18, "percent_on_the_guest": 3}}, "0": {"is_settled": false, "nearest_atoms_Å": {"Se": [2.66, 2.67, 2.67, 2.67, 2.69, 2.69]}, "guest_off_its_site_Å": 0.07, "largest_move_of_a_host_atom_Å": 0.2, "the_cell's_moment_μB": 1, "moment_on_the_guest_μB": 0.03, "highest_filled_orbital": {"eV": -0.23, "percent_on_the_guest": 2}, "lowest_empty_orbital": {"eV": 0.71, "percent_on_the_guest": 3}}, "-1": {"is_settled": false, "nearest_atoms_Å": {"Se": [2.66, 2.66, 2.66, 2.66, 2.67, 2.67]}, "guest_off_its_site_Å": 0.07, "largest_move_of_a_host_atom_Å": 0.19, "the_cell's_moment_μB": 2, "moment_on_the_guest_μB": 0.05, "highest_filled_orbital": {"eV": 0.23, "percent_on_the_guest": 3}, "lowest_empty_orbital": {"eV": 1.11, "percent_on_the_guest": 2}}, "-2": {"is_settled": false, "nearest_atoms_Å": {"Se": [2.63, 2.64, 2.65, 2.65, 2.69, 2.69]}, "guest_off_its_site_Å": 0.09, "largest_move_of_a_host_atom_Å": 0.18, "the_cell's_moment_μB": 1, "moment_on_the_guest_μB": 0.02, "highest_filled_orbital": {"eV": 0.69, "percent_on_the_guest": 2}, "lowest_empty_orbital": {"eV": 1.5, "percent_on_the_guest": 2}}, "-3": {"is_settled": false, "nearest_atoms_Å": {"Se": [2.64, 2.65, 2.65, 2.65, 2.66, 2.66]}, "guest_off_its_site_Å": 0.05, "largest_move_of_a_host_atom_Å": 0.17, "the_cell's_moment_μB": 0, "highest_filled_orbital": {"eV": 1.03, "percent_on_the_guest": 2}, "lowest_empty_orbital": {"eV": 1.54, "percent_on_the_guest": 0}}}}, "DD-RSH-CAM": {"moments_and_shares": "Hirshfeld's and Voronoi's, in our DFT code", "nearest_atoms_of_the_replaced_atom_Å": {"Se": [2.51, 2.51, 2.52, 2.52, 2.52, 2.52]}, "by_charge": {"+1": {"is_settled": false, "nearest_atoms_Å": {"Se": [2.69, 2.69, 2.69, 2.69, 2.7, 2.7], "Mo": [3.32, 3.32]}, "guest_off_its_site_Å": 0.11, "largest_move_of_a_host_atom_Å": 0.25, "the_cell's_moment_μB": 0, "highest_filled_orbital": {"eV": -0.28, "percent_on_the_guest": 0}, "lowest_empty_orbital": {"eV": 0.21, "percent_on_the_guest": 3}}, "0": {"is_settled": false, "nearest_atoms_Å": {"Se": [2.67, 2.67, 2.68, 2.68, 2.69, 2.7], "Mo": [3.33, 3.33]}, "guest_off_its_site_Å": 0.08, "largest_move_of_a_host_atom_Å": 0.21, "the_cell's_moment_μB": 1, "moment_on_the_guest_μB": 0.03, "highest_filled_orbital": {"eV": -0.22, "percent_on_the_guest": 2}, "lowest_empty_orbital": {"eV": 0.72, "percent_on_the_guest": 3}}, "-1": {"is_settled": false, "nearest_atoms_Å": {"Se": [2.66, 2.66, 2.67, 2.67, 2.68, 2.68]}, "guest_off_its_site_Å": 0.07, "largest_move_of_a_host_atom_Å": 0.2, "the_cell's_moment_μB": 2, "moment_on_the_guest_μB": 0.04, "highest_filled_orbital": {"eV": 0.21, "percent_on_the_guest": 2}, "lowest_empty_orbital": {"eV": 1.09, "percent_on_the_guest": 2}}, "-2": {"is_settled": false, "nearest_atoms_Å": {"Se": [2.64, 2.64, 2.66, 2.66, 2.69, 2.69]}, "guest_off_its_site_Å": 0.09, "largest_move_of_a_host_atom_Å": 0.19, "the_cell's_moment_μB": 1, "moment_on_the_guest_μB": 0.02, "highest_filled_orbital": {"eV": 0.64, "percent_on_the_guest": 2}, "lowest_empty_orbital": {"eV": 1.47, "percent_on_the_guest": 2}}, "-3": {"is_settled": false, "nearest_atoms_Å": {"Se": [2.65, 2.65, 2.66, 2.66, 2.67, 2.67]}, "guest_off_its_site_Å": 0.05, "largest_move_of_a_host_atom_Å": 0.17, "the_cell's_moment_μB": 0, "highest_filled_orbital": {"eV": 0.96, "percent_on_the_guest": 2}, "lowest_empty_orbital": {"eV": 1.55, "percent_on_the_guest": 0}}}}}, "structure": {"host": {"relaxed_in": "r²SCAN+rVV10", "relaxed_by": "our DFT code", "cell": {"a": 3.305, "c": 13.093}, "sites": [["Mo", "2c", "1/3", "2/3", 0.25], ["Se", "4f", "1/3", "2/3", 0.6234]], "starting_structure": "a calculated one from the Materials Project"}, "defect_in_r²SCAN+rVV10": {"supercell_vectors_Å": [[9.916, 0.0, 0.0], [4.958, 8.588, 0.0], [0.0, 0.0, 13.093]], "the_16_nearest_atoms_from_the_guest_by_charge_Å": {"+1, not settled": [["Se", -0.13, 2.06, -1.71], ["Se", 1.71, -1.15, -1.71], ["Se", 1.71, -1.15, 1.71], ["Se", -0.13, 2.06, 1.71], ["Se", -1.81, -1.06, 1.69], ["Se", -1.82, -1.06, -1.68], ["Mo", 3.3, -0.14, 0.01], ["Mo", 1.54, 2.92, 0.0], ["Mo", -3.47, -0.07, 0.0], ["Mo", -1.83, 2.96, 0.0], ["Mo", -1.79, -2.99, 0.01], ["Mo", 1.65, -3.08, 0.0], ["Se", 3.16, 1.82, -1.62], ["Se", 3.16, 1.82, 1.63], ["Se", -3.4, 1.85, -1.65], ["Se", -3.4, 1.84, 1.66]], "0, not settled": [["Se", -0.1, 2.05, 1.69], ["Se", 1.73, -1.12, 1.69], ["Se", -0.09, 2.04, -1.71], ["Se", 1.72, -1.11, -1.72], ["Se", -1.82, -1.06, 1.68], ["Se", -1.81, -1.06, -1.7], ["Mo", 3.33, -0.08, -0.02], ["Mo", 1.6, 2.92, -0.01], ["Mo", -3.45, -0.06, -0.01], ["Mo", -1.77, -2.97, -0.01], ["Mo", -1.77, 2.98, -0.01], ["Mo", 1.7, -3.03, -0.02], ["Se", 3.23, 1.86, 1.62], ["Se", 3.23, 1.86, -1.65], ["Se", -3.35, 1.86, 1.63], ["Se", -0.06, -3.84, 1.63]], "-1, not settled": [["Se", -0.06, 2.03, 1.71], ["Se", -0.06, 2.04, -1.71], ["Se", 1.73, -1.09, -1.71], ["Se", 1.73, -1.09, 1.71], ["Se", -1.8, -1.05, -1.69], ["Se", -1.79, -1.05, 1.69], ["Mo", 1.61, 2.95, 0.0], ["Mo", 3.36, -0.1, 0.0], ["Mo", -1.73, 2.94, 0.0], ["Mo", 1.68, -2.99, 0.0], ["Mo", -3.45, -0.07, 0.0], ["Mo", -1.76, -2.98, 0.0], ["Se", 3.23, 1.85, 1.63], ["Se", 3.23, 1.85, -1.63], ["Se", -3.34, 1.87, 1.64], ["Se", -3.34, 1.87, -1.64]], "-2": [["Se", -0.09, 2.01, 1.71], ["Se", -0.09, 2.01, -1.72], ["Se", 1.71, -1.09, -1.72], ["Se", 1.71, -1.1, 1.71], ["Se", -1.82, -1.06, 1.67], ["Se", -1.82, -1.06, -1.68], ["Mo", 1.6, 2.9, -0.01], ["Mo", 3.32, -0.06, 0.0], ["Mo", -1.76, 2.93, -0.01], ["Mo", 1.69, -2.99, 0.0], ["Mo", -3.47, -0.05, -0.01], ["Mo", -1.8, -2.98, 0.0], ["Se", 3.23, 1.86, 1.63], ["Se", 3.23, 1.86, -1.64], ["Se", -0.06, -3.84, 1.63], ["Se", -0.06, -3.84, -1.64]], "-3": [["Se", -0.04, 2.02, 1.71], ["Se", 1.73, -1.06, -1.71], ["Se", -0.04, 2.03, -1.71], ["Se", 1.73, -1.07, 1.71], ["Se", -1.78, -1.04, -1.7], ["Se", -1.78, -1.04, 1.7], ["Mo", 1.63, 2.94, 0.0], ["Mo", 3.38, -0.08, 0.0], ["Mo", -1.71, 2.93, -0.01], ["Mo", 1.68, -2.96, 0.0], ["Mo", -3.44, -0.05, 0.0], ["Mo", -1.74, -2.98, 0.0], ["Se", 3.25, 1.87, 1.63], ["Se", 3.25, 1.87, -1.64], ["Se", -3.33, 1.88, 1.64], ["Se", -3.33, 1.88, -1.65]]}}}, "notes": {"on all the methods": ["Charges from +1 to −3 were calculated, in a supercell of 54 atoms whose images lie 9.9 Å apart. There, at one mean-value k-point, away from Γ, VASP relaxed 41 defect structures with PBEsol, and then, with r²SCAN+rVV10, the best at each charge that the defect held. A relaxation stops, often at its first step in the second functional, once it is predicted to gain under 4 meV more in the first or 8 meV in the second (16 after its first step), and that gain is counted. One that runs out of steps may have up to 50 meV left. The size correction (after Kumagai and Oba) uses a static permittivity of 6.8 to 16.4 by axis. That correction takes the crystal as uniform, and served for the search's comparisons of sites, structures and spins in PBEsol and r²SCAN+rVV10, and for relaxation energies. For the formation energies and levels it was then replaced, in each functional and supercell, by a like correction for a Gaussian charge in a stack of dielectric slabs, one for each layer, with 0.6 Å of vacuum between them and the same overall permittivities. That includes a dipole across the nearest gap between layers, whose size was matched to the far atoms' potentials. None of the tests against measurements used the slabs. Of the structures in PBEsol, 20 began from random distortions, at charges of +1, 0, −1, −2 and −3. Where PBEsol left other forms near the best there, the lowest few were relaxed in r²SCAN+rVV10 too. That stage found no clearly lower state that is counted.", "This In has no valence electron left to give once the defect's charge is −1, so at +1 the further holes are on the host's atoms.", "Only the nearest neighbours are listed, so longer bonds may be left out.", "Every value leaves out spin–orbit coupling, which in r²SCAN+rVV10 hardly changes the host's gap.", "The host was relaxed with its symmetry kept. On a coarser k-mesh that both codes took, VASP's gap with the supercell's PAW files differs from our DFT code's in HSE06 by −0.001 eV (−0.1%), and in DD-RSH-CAM by +0.014 eV (+1.0%).", "DD-RSH-CAM's share of exact exchange comes from the electronic permittivity in r²SCAN, and wasn't made self-consistent. Fitted to the screening in the random-phase approximation on r²SCAN's bands, its inverse range is 1.35 Å⁻¹.", "The search can still miss a lower structure. In 91 settled defects of a random sample, twelve further random starting structures at each charge that they held lowered the least energy at some Fermi level by over 0.1 eV in 11, in r²SCAN's first supercell. The median of those falls was 0.4 eV (17% of the gap), and the largest 1.9 eV. Counting unstable charges too, 27 of 424 states fell by over 0.1 eV. This record's values include no such further random structures.", "To scale any error here, 0.1 eV is 7.2% of this crystal's gap in HSE06. The tests and other runs of ours that the methods' notes cite mostly used earlier builds of the programs."], "on r²SCAN+rVV10": ["Aligned by the mean electrostatic potential, HSE06's valence-band top lies 0.24 eV below r²SCAN+rVV10's, and its conduction-band bottom 0.18 eV above r²SCAN+rVV10's, whose gap is 0.98 eV with the supercell's settings. Unless it is said below, a deep level stays put while those edges move, so its depth changes by that edge's shift.", "With r²SCAN+rVV10, VASP also relaxed the states that are stable or nearly so in a larger supercell, of 114 atoms whose images lie 14.4 Å apart, and corrected them likewise. That changed their energies by −0.18 eV at 0, −0.13 eV at −1, −0.20 eV at −2 and −0.35 eV at −3. In that cell they and the perfect crystal were last relaxed with four k-points in place of one, which by itself changed their energies by up to 0.02 eV. One more state was run in that cell, but at a charge of +1, a filled level lies too near an empty one there to be sure that it holds its electrons, so its energy is less sure. The results include those changes, while the structures and the relaxation that follows a capture are the first cell's. Any other charge takes the change of the nearest one that was repeated. Counting from the valence-band top, the first cell alone gave (+1/0) at 0.15 eV; (0/−1) at 0.52 eV; (−1/−2) at 1.01 eV; (−2/−3) at 1.39 eV. Not all of that is settled. A still larger cell might move (−2/−3) and the formation energy by up to as much again, either way.", "At a charge of −1, with two unpaired electrons and 74% of the atoms' spin on four Mo, it has 6 Se at 2.67 Å, where Mo had 6 Se at 2.53 Å. At a charge of 0, with one unpaired electron and 63% of the atoms' spin on two Mo, it has 6 Se at 2.66 to 2.70 Å, where Mo had 6 Se at 2.53 Å. At a charge of −2, with one unpaired electron and 70% of the atoms' spin on three Mo, it has 6 Se at 2.64 to 2.69 Å, where Mo had 6 Se at 2.53 Å. At a charge of +1, it has 6 Se at 2.68 Å, where Mo had 6 Se at 2.53 Å. At a charge of −3, it has 6 Se at 2.66 Å, where Mo had 6 Se at 2.53 Å.", "At a charge of 0 the defect can capture an electron from the conduction-band bottom, which frees 0.83 eV. The atoms then move, by 1.2 amu^½ Å in mass-weighted distance, and give 0.06 eV to phonons, so the emission peaks at 0.77 eV. They relax too little within the cell for the phonons' energy to be told from noise, but by a classical estimate the band is 0.13 eV wide at half its height at 300 K. As it came, that energy is 21 meV, for a Huang–Rhys factor of 2.7, which is only for information. The two states' parabolas cross 2.7 eV up, which is the classical barrier to capture without light. Any error in HSE06's gap passes into these energies. With so little relaxation the barrier can't be told from noise either. In our tests of an earlier version of this method in GaN, emission peaks were 0.15 to 0.9 eV too low, or 4 to 26% of its gap.", "Each layer's mean position in its plane was held, since in a supercell one defect can make whole layers slide, as it couldn't in a large crystal. The spin isn't settled, since in the first supercell, with three unpaired electrons the charge of 0 lies only about 0.05 eV higher than with one; and with no unpaired electrons the charge of −1 lies only about 0.11 eV higher than with two. That near the conduction-band bottom, and at so high a charge, (−2/−3) may not lie in the gap at all, given the error of the correction for the cell's size.", "At a charge of +1 the larger supercell gave no usable energy for its lowest state, so that charge's energy and levels aren't settled. Whether a charge more positive than 0 is stable isn't known, since that turns on an energy that this method can't give.", "These numbers aren't settled, and are only for information. With the Fermi level at the valence-band top, the formation energy came out at 3.33 eV at a charge of +1. Counted from the valence-band top, the runs put the level (+1/0) at 0.14 eV.", "The level (−2/−3) lies inside r²SCAN's own conduction band, and would leave the gap if it moved with that edge to HSE06's.", "The chemical potentials rest on energies at 0 K in r²SCAN+rVV10, by our DFT code, of the elements, the host and any competing phases, each relaxed within its symmetry and searched for lower magnetic states in small cells. Those phases were picked from lists of known and predicted crystals by earlier calculations and learned potentials' estimates, so one may have been missed. Unmeasured cells that seem to be only the host with a little of the guest weren't counted."], "on HSE06": ["Our DFT code then relaxed the perfect cell and seven of the defect's structures in HSE06, on the same lattice but without dispersion forces. The perfect cell's atoms moved by up to 0.02 Å, which gained 0.16 eV, and the defect's structures were given the same moves beforehand. The valence-band top and the gap of 1.41 eV are HSE06's by our DFT code for the crystal's own cell, whose atoms were relaxed likewise, but on a k-mesh and with its symmetry kept. That widened the gap by 0.02 eV.", "The study in r²SCAN has these doubts. At a charge of +1 the larger supercell gave no usable energy for its lowest state, so that charge's energy and levels aren't settled. Whether a charge more positive than 0 is stable isn't known, since that turns on an energy that this method can't give. The hybrid started only from its structures, so a level beside a charge of +1 isn't settled here either.", "At each structure's end our DFT code searched for a lower electronic state, with the net spin free. The atoms were held in that search, so it can miss a state that is lower only once they have moved. At a charge of −3 that search didn't finish.", "With r²SCAN+rVV10, VASP also relaxed the states that are stable or nearly so in a larger supercell, of 114 atoms whose images lie 14.4 Å apart, and corrected them likewise. That changed their energies by −0.18 eV at 0, −0.13 eV at −1, −0.20 eV at −2 and −0.35 eV at −3. In that cell they and the perfect crystal were last relaxed with four k-points in place of one, which by itself changed their energies by up to 0.02 eV. One more state was run in that cell, but at a charge of +1, a filled level lies too near an empty one there to be sure that it holds its electrons, so its energy is less sure. HSE06 wasn't run in that cell, and its energies at those charges are given the same changes. A still larger cell might move a level by up to as much again, either way. Any other charge takes the change of the nearest one that was repeated.", "As the Fermi level rises through the gap, the defect's charge seems to go from +1 to 0, then −1, then −2, then −3. (+1/0) isn't settled, and came out 0.01 eV above the valence-band top and 1.40 eV below the conduction-band bottom. (0/−1) lies 0.53 eV above the valence-band top and 0.88 eV below the conduction-band bottom. (−1/−2) lies 0.84 eV above the valence-band top and 0.57 eV below the conduction-band bottom. (−2/−3) lies 1.23 eV above the valence-band top and 0.19 eV below the conduction-band bottom.", "Counting from the valence-band top, the study from r²SCAN+rVV10's energies, in HSE06's gap of 1.39 eV on r²SCAN's structure, has (+1/0) at 0.15 eV; (0/−1) at 0.57 eV; (−1/−2) at 0.93 eV; (−2/−3) at 1.24 eV. Not all of that study's levels are settled.", "At a charge of −1, with two unpaired electrons and 74% of the atoms' spin on four Mo, it has 6 Se at 2.66 Å, where Mo had 6 Se at 2.51 Å. At a charge of 0, with one unpaired electron and 85% of the atoms' spin on six Mo, it has 6 Se at 2.66 to 2.69 Å, where Mo had 6 Se at 2.51 Å. At a charge of −2, with one unpaired electron and 90% of the atoms' spin on six Mo, it has 6 Se at 2.63 to 2.69 Å, where Mo had 6 Se at 2.51 Å. At a charge of +1, it has 6 Se at 2.69 Å, where Mo had 6 Se at 2.51 Å. At a charge of −3, it has 6 Se at 2.65 Å, where Mo had 6 Se at 2.51 Å.", "The defect's own relaxation in HSE06 gained 0.03 eV at +1, 0.02 eV at 0, 0.01 eV at −1, 0.01 eV at −2 and 0.01 eV at −3.", "At a charge of 0 the defect can capture an electron from the conduction-band bottom, which frees 0.88 eV. The atoms then move, by 0.9 amu^½ Å in mass-weighted distance, and give 0.04 eV to phonons, so the emission peaks at 0.85 eV. They relax too little within the cell for the phonons' energy to be told from noise, but by a classical estimate the band is 0.10 eV wide at half its height at 300 K. As it came, that energy is 21 meV, for a Huang–Rhys factor of 1.7, which is only for information. The two states' parabolas cross 5.1 eV up, which is the classical barrier to capture without light. Any error in HSE06's gap passes into these energies. With so little relaxation the barrier can't be told from noise either. This hybrid's light, as it's calculated here, wasn't checked against measurement.", "Each layer's mean position in its plane was held, since in a supercell one defect can make whole layers slide, as it couldn't in a large crystal. That near the conduction-band bottom, and at so high a charge, (−2/−3) may not lie in the gap at all, given the error of the correction for the cell's size."], "on DD-RSH-CAM": ["Our DFT code then relaxed the perfect cell and seven of the defect's structures in DD-RSH-CAM, on the same lattice but without dispersion forces. The perfect cell's atoms moved by up to 0.02 Å, which gained 0.14 eV, and the defect's structures were given the same moves beforehand. The valence-band top and the gap of 1.38 eV are DD-RSH-CAM's by our DFT code for the crystal's own cell, whose atoms were relaxed likewise, but on a k-mesh and with its symmetry kept. That widened the gap by 0.02 eV. DD-RSH-CAM's share of exact exchange falls from 100% at short range to 8% at long range, which is the inverse of the crystal's electronic permittivity, and is half way between at 0.4 Å. Where a band edge is made of d levels whose shell isn't full, DD-RSH-CAM's gap can be far too wide: by 1 to 3 eV in the monoxides from MnO to NiO (Liu et al., 2020, J. Phys.: Condens. Matter 32, 015502). In our tests it is 0.7 eV too wide in TiO₂, whose shell is empty, and in LiCoO₂, whose cobalt has no moment, it is 6.5 eV where HSE06 gives 4.2.", "The study in r²SCAN has these doubts. At a charge of +1 the larger supercell gave no usable energy for its lowest state, so that charge's energy and levels aren't settled. Whether a charge more positive than 0 is stable isn't known, since that turns on an energy that this method can't give. The hybrid started only from its structures, so a level beside a charge of +1 isn't settled here either.", "At each structure's end our DFT code searched for a lower electronic state, with the net spin free. The atoms were held in that search, so it can miss a state that is lower only once they have moved. At a charge of −3 that search didn't finish.", "With r²SCAN+rVV10, VASP also relaxed the states that are stable or nearly so in a larger supercell, of 114 atoms whose images lie 14.4 Å apart, and corrected them likewise. That changed their energies by −0.18 eV at 0, −0.13 eV at −1, −0.20 eV at −2 and −0.35 eV at −3. In that cell they and the perfect crystal were last relaxed with four k-points in place of one, which by itself changed their energies by up to 0.02 eV. One more state was run in that cell, but at a charge of +1, a filled level lies too near an empty one there to be sure that it holds its electrons, so its energy is less sure. DD-RSH-CAM wasn't run in that cell, and its energies at those charges are given the same changes. A still larger cell might move a level by up to as much again, either way. Any other charge takes the change of the nearest one that was repeated.", "As the Fermi level rises through the gap, the defect's charge seems to go from +1 to 0, then −1, then −2, then −3. (+1/0) isn't settled, and came out 0.01 eV above the valence-band top and 1.38 eV below the conduction-band bottom. (0/−1) lies 0.53 eV above the valence-band top and 0.85 eV below the conduction-band bottom. (−1/−2) lies 0.83 eV above the valence-band top and 0.55 eV below the conduction-band bottom. (−2/−3) lies 1.25 eV above the valence-band top and 0.13 eV below the conduction-band bottom.", "Counting from the valence-band top, the study from r²SCAN+rVV10's energies, in HSE06's gap of 1.4 eV, has (+1/0) at 0.15 eV; (0/−1) at 0.57 eV; (−1/−2) at 0.93 eV; (−2/−3) at 1.24 eV. That puts (+1/0) 1.25 eV, (0/−1) 0.83 eV, (−1/−2) 0.46 eV and (−2/−3) 0.16 eV below HSE06's conduction-band bottom. Not all of that study's levels are settled.", "At a charge of −1, with two unpaired electrons and 76% of the atoms' spin on four Mo, it has 6 Se at 2.67 Å, where Mo had 6 Se at 2.51 Å. At a charge of 0, with one unpaired electron and 86% of the atoms' spin on six Mo, it has 6 Se at 2.67 to 2.70 Å, where Mo had 6 Se at 2.51 Å. At a charge of −2, with one unpaired electron and 91% of the atoms' spin on six Mo, it has 6 Se at 2.64 to 2.69 Å, where Mo had 6 Se at 2.51 Å. At a charge of +1, it has 6 Se at 2.69 Å, where Mo had 6 Se at 2.51 Å. At a charge of −3, it has 6 Se at 2.66 Å, where Mo had 6 Se at 2.51 Å.", "The defect's own relaxation in DD-RSH-CAM gained 0.03 eV at +1, 0.03 eV at 0, 0.01 eV at −1, 0.02 eV at −2 and 0.01 eV at −3.", "At a charge of 0 the defect can capture an electron from the conduction-band bottom, which frees 0.85 eV. The atoms then move, by 0.9 amu^½ Å in mass-weighted distance, and give 0.04 eV to phonons, so the emission peaks at 0.82 eV. They relax too little within the cell for the phonons' energy to be told from noise, but by a classical estimate the band is 0.10 eV wide at half its height at 300 K. As it came, that energy is 21 meV, for a Huang–Rhys factor of 1.8, which is only for information. The two states' parabolas cross 4.5 eV up, which is the classical barrier to capture without light. Any error in DD-RSH-CAM's gap passes into these energies. With so little relaxation the barrier can't be told from noise either. This hybrid's light, as it's calculated here, wasn't checked against measurement.", "Each layer's mean position in its plane was held, since in a supercell one defect can make whole layers slide, as it couldn't in a large crystal. That near the conduction-band bottom, and at so high a charge, (−2/−3) may not lie in the gap at all, given the error of the correction for the cell's size."]}, "run_times": ["HSE06 single point, with a search for lower states, in our DFT code, 2 runs (54 atoms): 351 to 987 s each on 8 vCPUs (AMD EPYC, Intel Xeon).", "HSE06 relaxation, with a search for lower states, in our DFT code, 8 runs (54 atoms): 194 to 4,471 s each on 8 vCPUs (AMD EPYC, Intel Xeon).", "HSE06 band edges of the host in our DFT code (6 atoms): 7 s on 16 vCPUs (AMD EPYC).", "HSE06 relaxation of the host's own cell in our DFT code (6 atoms): 10 s on 8 vCPUs (AMD EPYC).", "HSE06 band edges of the host in our DFT code (6 atoms): 25 s on 8 vCPUs (Intel Xeon).", "DD-RSH-CAM single point, with a search for lower states, in our DFT code, 2 runs (54 atoms): 367 to 1,301 s each on 8 vCPUs (AMD EPYC, Intel Xeon).", "DD-RSH-CAM relaxation, with a search for lower states, in our DFT code, 8 runs (54 atoms): 278 to 5,542 s each on 8 vCPUs (AMD EPYC, Intel Xeon).", "DD-RSH-CAM band edges of the host in our DFT code (6 atoms): 7 s on 16 vCPUs (AMD EPYC).", "DD-RSH-CAM relaxation of the host's own cell in our DFT code (6 atoms): 13 s on 8 vCPUs (AMD EPYC).", "DD-RSH-CAM band edges of the host in our DFT code (6 atoms): 30 s on 8 vCPUs (Intel Xeon).", "HSE06 single point of a reference in our DFT code, 2 runs (1 atoms): 11 to 15 s each on 8 vCPUs (AMD EPYC).", "r²SCAN+rVV10 single point, with a search for lower states, in our DFT code, 6 runs (54 atoms): 124 to 1,052 s each on 8 vCPUs (AMD EPYC, Intel Xeon).", "r²SCAN+rVV10 single point of a reference in our DFT code, 2 runs (1 atoms): 3 to 4 s each on 8 vCPUs (AMD EPYC).", "G₀W₀ of the host in our DFT code (6 atoms): 16 s on 16 vCPUs (AMD EPYC).", "G₀W₀ of a doped supercell in our DFT code (54 atoms): 69 s on 16 vCPUs (AMD EPYC)."]}